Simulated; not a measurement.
{"formula": "LaMgNiIn3", "space_group": "Pmma", "property": "optical response and colour of a metal", "method": {"name": "r²SCAN", "program": "dft", "known_error": "In our tests on 21 metals, its reflectance near 633 nm missed the measured one by 4 percentage points in the median, but by 19 to 28 in copper, TiN and AuAl₂, and in an earlier test by 38 in VN."}, "notes": ["The spectrum is that of independent particles, without local fields or spin–orbit coupling. The free electrons' damping isn't calculated, but taken as 0.1 eV. The transitions between bands are smeared by 0.1 eV, and their lifetimes, which would smooth peaks and dips, are left out.", "A reflectance is a flat surface's at normal incidence, and the colour is that of its mirror reflection in daylight. They and ε are means over polarisations. The film is free-standing and has that mean ε, and the sunlight is AM1.5G. The sphere is far smaller than the wavelength, and a value for a range is a mean over photon energy. The dip is the lowest clear local minimum from 390 to 750 nm, and its place is only rough.", "r²SCAN misplaces the f levels of La, so the transitions from or to them are unreliable.", "The lowest plasmon is taken as the first energy at which ε₁ rises through zero with an ε₂ under 2, or under 5 if that zero is sharp. The strongest peak of energy loss can lie far higher. Over 8 eV ε₁ often grazes zero, so the plasmon can be many eV wide, and another zero could have counted. Its energy hasn't been tested against measurement."], "values": {"unscreened_plasma_energy_of_free_electrons_eV": 2.55, "least_unscreened_plasma_energy_over_polarisations_eV": 2.44, "polarisation_of_plasmon_and_onset": "none, as they are those of the mean ε", "lowest_plasmon_eV": 12.17, "interband_onset_eV": null, "reflectance_percent": {"450 nm": 56, "550 nm": 60, "633 nm": 65, "650 nm": 65}, "permittivity_at_633_nm": {"ε1": -7.9, "ε2": 28}, "dip_in_reflectance": {"wavelength_nm": 410, "reflectance_percent": 55}, "interband_ε2": {"0.5 eV": 28, "0.75 eV": 32, "1 eV": 36, "1.25 eV": 45, "1.5 eV": 47, "2 eV": 27, "3 eV": 17, "5 eV": 6.5}, "plasmonic_quality_−ε1/ε2_at_633_nm": 0.28, "colour_CIELAB": {"L*": 82, "a*": 3, "b*": 4, "C*": 5}, "sunlight_absorbed_by_an_opaque_piece_percent": 39, "daylight_through_a_10_nm_film_percent": 19, "width_of_hyperbolic_range_eV": 0.0, "absorption_of_a_small_sphere_in_water_um2_per_um3": {"400 to 700 nm": 13, "700 to 1350 nm": 2.7}, "mean_interband_ε2_from_800_to_2500_nm": 38}, "structure": {"cell": {"a": 8.282, "b": 4.302, "c": 7.477}, "sites": [["La", "2e", 0.25, 0, 0.398], ["Mg", "2a", 0, 0, 0], ["Ni", "2e", 0.25, 0, 0.799], ["In", "2f", 0.25, 0.5, 0.055], ["In", "4j", 0.0636, 0.5, 0.6988]], "relaxed_in": "r²SCAN", "starting_structure": "a guess, made by putting other elements into another crystal's structure, and relaxing or resizing it with learned potentials"}, "ground_state": {"method": "r²SCAN", "program": "dft", "energy_above_hull_meV_per_atom": 0, "magnetic_order": "none"}, "notes_on_the_results": {"notes": ["The free electrons' plasma energy is 2.55 eV (2.5 along a, 2.4 along b and 2.7 along c). The mean ε₁ first rises through zero at 0.38 eV, but with an ε₂ of 43 that is too damped to count as a plasmon. The lowest zero that is sharp, or has little loss, is the plasmon at 12.17 eV.", "Up to 8 eV, the mean ε₂ of the transitions between bands has a local peak of 47 at 1.4 eV. It is already over 1 at 0.3 eV, the lowest energy that is looked at, so no onset is given. A clear window, in which it stays under 1 just above the plasmon, is looked for only where the plasmon lies under 5 eV.", "At 633 nm, by axis, ε is −12 + 31i along a, 1.2 + 28i along b and −13 + 26i along c. Depending on the polarisation, it reflects 68% along a, 58% along b and 68% along c, a contrast of 10 points.", "The absorption of a small sphere of it in water has no strong, clear peak between 0.5 and 5 eV, but rises to 81 μm² per μm³ by 5 eV. The sphere's plasmon needs ε₁ near −3.5 and a small ε₂.", "From 1.50 eV to 2.03 eV, ε₁ is negative for one polarisation and positive for another, and that is the widest of several such stretches. But to count as hyperbolic it has to be larger in size than ε₂ in both, and no such range is 0.05 eV wide. Within that stretch it comes nearest at 1.61 eV, where ε is 10 + 51i along a, 5.7 + 35i along b and −10 + 54i along c."]}, "run_times": {"this_property": ["r²SCAN single point with independent-particle optics (12 atoms, 224 k-points, 112-point k-mesh for the optics, 190 bands, k·p interpolation between the k-points): 2.7 min on 4 vCPUs (AMD EPYC)."]}}